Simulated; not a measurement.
{"formula": "Y2Ru2Al", "space_group": "Immm", "property": "Bader charges", "method": {"name": "r²SCAN, with Bader's analysis of the density", "program": "our DFT code", "known_error": "In our tests on over 100 crystals, our DFT code's and VASP's mean charges of an element differed by 0.01 e in the median, and by about 0.3 e at most, in perchlorates, where our DFT code's match a calculation with all the electrons."}, "notes": ["A Bader charge is not an oxidation state: in a salt it's usually smaller, and in an alloy it also counts how the atoms share the space.", "Our own script averages the atoms' charges, and gives any maximum of the density on a bond between two like atoms of a non-metal or metalloid to those atoms.", "Electrons between the atoms, as in an electride, count as an atom's unless the density has a maximum there."], "caution": "The crystal's structure or ground state is in some doubt; see the notes after the results.", "values": {"mean_charges_e": {"Y": 1.58, "Ru": -2.16, "Al": 1.15}, "mean_basin_volumes_Å3": {"Y": 15.7, "Ru": 28.4, "Al": 11.9}}, "structure": {"cell": {"a": 4.066, "b": 5.767, "c": 8.543}, "sites": [["Y", "4i", 0, 0, 0.2941], ["Ru", "4g", 0, 0.2746, 0], ["Al", "2b", 0, 0.5, 0.5]], "relaxed_in": "r²SCAN", "starting_structure": "a calculated one, made by putting other elements into a structure from the Materials Project or the Crystallography Open Database and relaxing it with the learned potential PET-OMat"}, "ground_state": {"method": "r²SCAN", "program": "our DFT code", "energy_above_hull_meV_per_atom": 0, "magnetic_order": "none"}, "notes_on_the_results": {"notes": ["The remaining notes are on the crystal's structure and ground state.", "Learned potentials relaxed some other structures of this formula and put them higher, and DFT didn't calculate them, so one may still be lower."]}, "run_times": {"this_property": ["Our DFT code, r²SCAN single point with Bader charges (5 atoms, 864 k-points): 19 s on 4 vCPUs (AMD EPYC)."]}}